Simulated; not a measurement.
{"formula": "Ga2Te5", "space_group": "I4/m", "property": "Raman spectrum", "method": {"name": "harmonic modes at Γ, from force constants by displacements in r²SCAN+rVV10, and Born charges and Raman tensors by perturbation theory in r²SCAN, with Placzek's formula for a powder's areas at 532 nm and 300 K, off resonance", "program": "The DFT code, with our own scripts for the modes, their symmetries and their areas", "known_error": "In our tests on 40 insulators, half of 110 measured Raman lines were met within 1.4%, and nine in ten within 7%; the line of largest area was the one that is measured strongest in 8 of 10 crystals (whose spectra we took from memory), and no efficiency was set against a measured one."}, "notes": ["Strongest means of largest area. Widths aren't calculated, and a narrow line may stand taller.", "The values leave out spin–orbit coupling.", "The remaining notes are on the crystal's structure and ground state.", "Without spin–orbit coupling, a narrow gap in r²SCAN+rVV10 of a compound of Sb, Te, Hg or Tl can be too wide as well as too narrow."], "caution": "Some of these results are doubtful; see the notes after them.", "values": {"lines_allowed_by_symmetry": 7, "strongest_line_cm-1": 97, "strongest_line_percent_of_area": 45, "strongest_line_efficiency_1e-9_per_cm_per_sr": 41000, "total_efficiency_1e-9_per_cm_per_sr": 92000, "lines": [{"frequency_cm-1": 67, "symmetry": "Eg", "area_percent_of_strongest": 28, "kinetic_energy_and_motion": "Te 64%, Ga 36%"}, {"frequency_cm-1": 93, "symmetry": "Bg", "area_percent_of_strongest": 4, "kinetic_energy_and_motion": "Te 92%"}, {"frequency_cm-1": 97, "symmetry": "Ag", "area_percent_of_strongest": 100, "kinetic_energy_and_motion": "Te 100%"}, {"frequency_cm-1": 116, "symmetry": "Bg", "area_percent_of_strongest": 21, "kinetic_energy_and_motion": "Te 82%, Ga 18%"}, {"frequency_cm-1": 140, "symmetry": "Ag", "area_percent_of_strongest": 39, "kinetic_energy_and_motion": "Te 100%"}, {"frequency_cm-1": 176, "symmetry": "Eg", "area_percent_of_strongest": 14, "kinetic_energy_and_motion": "Ga 64%, Te 36%; stretches Ga–Te"}, {"frequency_cm-1": 235, "symmetry": "Bg", "area_percent_of_strongest": 19, "kinetic_energy_and_motion": "Ga 74%, Te 26%; stretches Ga–Te"}], "optical_modes_by_where_symmetry_allows_them": {"Raman": "2Ag + 3Bg + 2Eg", "infrared": "2Au + 3Eu", "neither Raman nor infrared": "Bu"}, "mean_electronic_permittivity": 13.07}, "structure": {"cell": {"a": 8.011, "c": 6.86}, "sites": [["Ga", "4d", 0, 0.5, 0.25], ["Te", "2a", 0, 0, 0], ["Te", "8h", 0.1851, 0.33, 0]], "relaxed_in": "r²SCAN+rVV10", "starting_structure": "a calculated one from the Materials Project"}, "ground_state": {"method": "r²SCAN+rVV10", "program": "dft", "energy_above_hull_meV_per_atom": 0, "magnetic_order": "none"}, "notes_on_the_results": {"notes": ["With a least direct gap of only 1.22 eV in r²SCAN+rVV10, the Raman strengths are rough, and in our test a gap of 1.2 eV gave ZnO the wrong strongest line. They grow fast as a gap narrows, so any error in the gap shows in them, and a laser of 2.33 eV that is near the real gap, or above it, gives other strengths, by resonance.", "A separate calculation of its harmonic spectrum, by frozen waves, found no imaginary mode at its own wavevectors.", "The remaining notes are on the crystal's structure and ground state.", "Only estimates put some other structures of this formula higher, so one may still be lower. They rest on stored DFT results in the DFT code's r²SCAN, shifted by a fit to the scale of the DFT code's r²SCAN+rVV10. Only the shift depends on structures that a learned potential relaxed."]}, "run_times": {"this_property": ["r²SCAN+rVV10 finite-difference Γ-point phonons with their ground state (7 atoms, 96 k-points): 87 s on 16 vCPUs (AMD EPYC).", "r²SCAN DFPT permittivity and Born charges with their ground state (7 atoms, 96 k-points, 384-point k-mesh for the field's response in a reduced basis): 1.9 min on 16 vCPUs (AMD EPYC).", "r²SCAN DFPT Raman tensors and χ⁽²⁾ with their ground state, 2 runs (7 atoms): 14 min (4×4×4 k-mesh, 6×6×6 k-mesh for the field's response in a reduced basis) and 16 min (5×5×5 k-mesh, 8×8×8 k-mesh for the field's response in a reduced basis) on 16 vCPUs.", "Together these used 8.9 vCPU-hours."]}}